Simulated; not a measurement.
{"formula": "CeMgSbN", "space_group": "P4/nmm", "property": "effective masses", "method": {"name": "r²SCAN without spin–orbit coupling or phonons, as the bare bands' conductivity masses, averaged over each edge's carriers at 300 K", "program": "The DFT code and BoltzTraP2 26.3.1"}, "notes": ["A carrier's mass is the harmonic mean over directions.", "The distance to the next band is the least at one k-point, among the states within 0.1 eV of the edge.", "Spin–orbit coupling on its heavy atoms can change the masses markedly.", "Spin–orbit coupling splits a degenerate valence top, and can make the holes' density-of-states mass lighter.", "The remaining notes are on the crystal's structure and ground state.", "The ground state's two gaps alone don't show whether spin–orbit coupling has inverted the bands.", "With spin–orbit coupling a gap in r²SCAN is usually too narrow, unless the bands are inverted, so it needn't be nearer the real one than the gap without."], "caution": "Some of these results are doubtful; see the notes after them.", "values": {"electron_mass_mₑ": 9.9, "electron_masses_by_direction_mₑ": {"in the ab plane": 8.4, "along c": 15}, "electron_density_of_states_mass_mₑ": 10, "effective_density_of_conduction_states_at_300_K_per_cm3": 8.3e+20, "conduction_bottom_at": "Γ", "distance_to_the_next_conduction_band_eV": 0.0, "hole_mass_mₑ": 0.47, "hole_masses_by_direction_mₑ": {"in the ab plane": 0.38, "along c": 0.91}, "hole_density_of_states_mass_mₑ": 1.9, "effective_density_of_valence_states_at_300_K_per_cm3": 6.5e+19, "valence_top_at": "Γ", "distance_to_the_next_valence_band_eV": 0.0}, "structure": {"origin_choice": 2, "cell": {"a": 4.228, "c": 9.62}, "sites": [["Ce", "2c", 0.25, 0.25, 0.3962], ["Mg", "2a", 0.75, 0.25, 0], ["Sb", "2c", 0.25, 0.25, 0.805], ["N", "2b", 0.75, 0.25, 0.5]], "relaxed_in": "r²SCAN", "starting_structure": "a calculated one, made by putting other elements into a structure from the Materials Project or the Crystallography Open Database and relaxing it with the learned potential PET-OMat"}, "ground_state": {"method": "r²SCAN", "program": "dft", "energy_above_hull_meV_per_atom": 46, "magnetic_order": "none"}, "notes_on_the_results": {"notes": ["Two bands meet at the valence top, to within 5 meV.", "The conduction band may be cerium's 4f, which r²SCAN misplaces.", "The remaining notes are on the crystal's structure and ground state.", "In r²SCAN, a gap as narrow as this crystal's is often half the real one, or less."], "on_the_method": {"known_error": "We have no test on bands as narrow as its electrons', whose masses depend strongly on the functional, and whose real carriers often hop as small polarons."}}, "run_times": {"this_property": ["r²SCAN single point with band energies, 2 runs (8 atoms, 128 k-points): 7 s (bands at 2 k-points) and 11 s (bands at 40 k-points) on 4 vCPUs (AMD EPYC).", "r²SCAN single point with band energies, 5 runs (8 atoms, 128 k-points): from 7 s (bands at 167 k-points) to 11 s (bands at 320 k-points) on 16 vCPUs (AMD EPYC), summing to 45 s.", "BoltzTraP2, band interpolation and Boltzmann transport (8 atoms, 15 bands, 679 irreducible k-points): 28 s on 4 vCPUs (Intel Xeon).", "Together these used 15 vCPU-minutes."]}}